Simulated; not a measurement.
{"formula": "GaGeTe", "space_group": "R-3m", "property": "Seebeck coefficient against doping and temperature", "of": {"carriers": "holes"}, "method": {"name": "Boltzmann equation at a constant relaxation time, on r²SCAN's bands with spin–orbit coupling and without rVV10", "program": "The DFT code and BoltzTraP2 26.3.1", "known_error": "In our tests on 18 doped crystals with gaps under 1 eV in r²SCAN, it missed 76 measured coefficients by 24 μV/K in the median, and nine in ten by under 100. Our checks add no k-points between the lines that a note describes, so a value can occasionally be off by several times what they show, above all where many bands cross near an edge, as in a supercell."}, "notes": ["Each mass is that of one parabolic band with as many holes and the same conductivity or Seebeck coefficient. Those are of the holes alone, and count the undoped crystal's own among them.", "The values without an axis are for grains of all orientations side by side.", "While one sign of carrier conducts, the coefficient depends on how the relaxation time changes with energy, and not on its length. The second set of values has scattering in proportion to the density of states, which in doped crystals missed measurements by more, nearly always falling short, and sometimes had the wrong sign.", "The highest power factor is sought among the dopings of 10¹⁷ to 10²¹ per cm³ that give the coefficient the carriers' own sign, and leave the Fermi level within 0.5 eV of the gap.", "Doping only moves the Fermi level in the static crystal's bands, which is crude at 10²¹ per cm³. Phonon drag and polarons are left out, and whether the crystal can be so doped or so heated isn't calculated.", "The remaining notes are on the crystal's structure and ground state.", "Without spin–orbit coupling, a narrow gap in r²SCAN+rVV10 of a compound of Sb, Te, Hg or Tl can be too wide as well as too narrow."], "caution": "Some of these results are doubtful; see the notes after them.", "values": {"net_doping_per_cm3": [1e+18, 1e+19, 1e+20, 1e+21], "seebeck_coefficient_microvolt_per_K": {"300 K": [327, 153, 49, null], "600 K": [363, 242, 95, null], "900 K": [-16, 247, 134, null]}, "seebeck_coefficient_with_scattering_by_density_of_states_microvolt_per_K": {"300 K": [262, 96, 19, null], "600 K": [343, 174, 45, null], "900 K": [200, 213, 72, null]}, "seebeck_coefficient_by_axis_microvolt_per_K": {"a": {"300 K": [331, 159, 57, null], "600 K": [277, 254, 109, null], "900 K": [-233, 196, 153, null]}, "c": {"300 K": [326, 151, 46, null], "600 K": [397, 237, 89, null], "900 K": [180, 270, 125, null]}}, "conductivity_over_relaxation_time_1e18_per_ohm_m_s": {"300 K": [0.13, 1.2, 8.7, null], "600 K": [0.12, 1.1, 8.4, null], "900 K": [0.48, 1.0, 7.8, null]}, "conductivity_over_relaxation_time_by_axis_1e18_per_ohm_m_s": {"a": {"300 K": [0.049, 0.45, 3.9, null], "600 K": [0.052, 0.42, 3.8, null], "900 K": [0.34, 0.47, 3.7, null]}, "c": {"300 K": [0.3, 2.7, 18, null], "600 K": [0.26, 2.3, 17, null], "900 K": [0.75, 2.1, 16, null]}}, "undoped_seebeck_coefficient_microvolt_per_K": {"300 K": -56, "600 K": -93, "900 K": -101}, "undoped_seebeck_coefficient_with_scattering_by_density_of_states_microvolt_per_K": {"300 K": 492, "600 K": 267, "900 K": 164}, "undoped_seebeck_coefficient_by_axis_microvolt_per_K": {"a": {"300 K": -557, "600 K": -374, "900 K": -302}, "c": {"300 K": 390, "600 K": 186, "900 K": 118}}, "undoped_conductivity_over_relaxation_time_1e18_per_ohm_m_s": {"300 K": 0.00017, "600 K": 0.055, "900 K": 0.48}, "undoped_conductivity_over_relaxation_time_by_axis_1e18_per_ohm_m_s": {"a": {"300 K": 0.00012, "600 K": 0.041, "900 K": 0.37}, "c": {"300 K": 0.00026, "600 K": 0.082, "900 K": 0.68}}, "undoped_carriers_of_each_sign_per_cm3": {"300 K": 630000000000000.0, "600 K": 2.4e+17, "900 K": 2.3e+18}, "fermi_level_below_the_valence_band_top_eV": {"300 K": [-0.03, 0.05, 0.22, null], "600 K": [-0.12, 0.0, 0.2, null], "900 K": [-0.17, -0.06, 0.18, null]}, "conductivity_mass_in_electron_masses": {"300 K": [0.21, 0.23, 0.32, null], "600 K": [0.26, 0.27, 0.34, null], "900 K": [0.3, 0.3, 0.36, null]}, "seebeck_mass_in_electron_masses": {"300 K": [0.27, 0.29, 0.36, null], "600 K": [0.31, 0.32, 0.36, null], "900 K": [0.34, 0.34, 0.38, null]}, "highest_power_factor_over_relaxation_time_1e10_W_per_m_K2_s": {"300 K": 2.9, "600 K": 8.0, "900 K": 14}, "doping_at_that_power_factor_per_cm3": {"300 K": 1e+19, "600 K": 5e+19, "900 K": 1e+20}, "seebeck_coefficient_at_that_power_factor_microvolt_per_K": {"300 K": 130, "600 K": 134, "900 K": 136}, "gap_of_these_bands_eV": 0.48}, "structure": {"cell": {"a": 4.05, "c": 35.078}, "sites": [["Ga", "6c", 0, 0, 0.2472], ["Ge", "6c", 0, 0, 0.178], ["Te", "6c", 0, 0, 0.3835]], "relaxed_in": "r²SCAN+rVV10", "starting_structure": "a calculated one from the Materials Project"}, "ground_state": {"method": "r²SCAN+rVV10", "program": "dft", "energy_above_hull_meV_per_atom": 0, "magnetic_order": "none"}, "notes_on_the_results": {"notes": ["The undoped crystal's own electrons and holes change the coefficient by 10 μV/K or more up to 10¹⁸ per cm³ at 600 K and up to 10¹⁹ at 900 K, and the second set's often at heavier doping and lower temperature too. Those values, of which some even have their sign reversed, hang on the gap, and on giving electrons and holes the same relaxation time. r²SCAN usually makes a gap too narrow. HSE06 gives these bands a gap of 0.80 eV.", "The bands have a gap of 0.48 eV, against a gap of 0.55 eV without spin–orbit coupling.", "Within 0.3 eV of their top, the valence bands have maxima at the zone-boundary point k = (0, 0, 1.5) (one valley). Here k is in the reciprocal axes of the conventional cell. Valleys with a barrier of under 15 meV between them count as one. Where two bands cross, the interpolation can make the crossing look like a valley.", "The sums count the calculated bands' states within 1.2 eV of the band edges, with BoltzTraP2's limit on the Fermi function's argument (fd._FD_XMAX) set to 60. For the second set, our script finds the mean squared velocity at each energy in bins of 0.005 meV, on up to eight randomly shifted k-meshes.", "BoltzTraP2 interpolated the bands from 1,100 k-points that symmetry leaves distinct, and misses further points near the edges by about 1 meV. The crystal's lattice planes lie up to 11.7 Å apart, so each k-point near a band edge was put on a line of 16 across the zone, at right angles to those planes. As a check, the sums were repeated with lines of half as many, and with a Fourier series that is smoother from one line to the next, each time with other random shifts. That changes the given tables of Seebeck coefficients and conductivities by 2% or less, with a coefficient's size taken as at least 86 μV/K and at most 500.", "The undoped values hang on the gap, and the coefficient above all on the assumption that electrons and holes have the same relaxation time. At 300, 600 and 900 K the two sets disagree even in its sign, so the bands alone don't settle it. At 300 K they hold only for a perfect crystal, since a real one's defects can outnumber so few carriers.", "A null Seebeck coefficient at one doping is where the Fermi level would lie over 0.5 eV beyond the gap, which wasn't calculated."]}, "run_times": {"this_property": ["r²SCAN single point, 2 runs (6 atoms): 6 s (64 k-points) and 7 s (338 k-points) on 4 vCPUs (AMD EPYC).", "r²SCAN single point with band energies, 2 runs (6 atoms, 169 k-points): 9 s (bands at 14 k-points) and 13 s (bands at 88 k-points) on 4 vCPUs (AMD EPYC).", "r²SCAN+SOC single point with band energies, 4 runs (6 atoms, 98 k-points): from 9 s (bands at 42 k-points) to 18 s (bands at 119 k-points) on 16 vCPUs (AMD EPYC), summing to 55 s.", "r²SCAN+SOC single point with band energies, 4 runs (6 atoms, 98 k-points): from 71 s to 6.2 min (both of those: bands at 214 k-points) on 4 vCPUs (Intel Xeon), summing to 10 min.", "BoltzTraP2, band interpolation and Boltzmann transport, 3 runs (6 atoms, 7 bands): from 33 s to 61 s (both of those: 1,100 irreducible k-points) on 4 vCPUs (AMD EPYC), summing to 2.2 min.", "BoltzTraP2, band interpolation and search for valleys (6 atoms, 7 bands, 251 irreducible k-points): 11 s on 4 vCPUs (Intel Xeon).", "Together these used 68 vCPU-minutes."]}}